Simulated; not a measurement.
{"formula": "NaSrRuO4", "space_group": "I4mm", "property": "band gap", "method": {"name": "HSE06, without phonons or spin–orbit coupling", "program": "dft", "known_error": "In our one test on a magnet of a 4d or 5d metal HSE06's gap was about 2 eV wider than the measured one, and in 44 magnetic insulators of 3d metals it missed by 0.7 eV on average."}, "notes": ["Whether the gap is direct is judged in the zone of the magnetic cell, which is twice as large as the crystal's primitive cell and folds its bands.", "The remaining notes are on the crystal's structure and ground state.", "r²SCAN can choose the wrong magnetic order, or give one to a crystal that really has none."], "caution": "The crystal's structure or ground state is in some doubt; see the notes after the results.", "structure": {"cell": {"a": 3.839, "c": 12.424}, "sites": [["Na", "2a", 0, 0, 0], ["Sr", "2a", 0, 0, 0.3013], ["Ru", "2a", 0, 0, 0.6454], ["O", "2a", 0, 0, 0.494], ["O", "2a", 0, 0, 0.8076], ["O", "4b", 0, 0.5, 0.1526]], "relaxed_in": "r²SCAN", "starting_structure": "a calculated one from the Alexandria database"}, "values": {"band_gap_eV": 1.91, "gap_type": "direct", "least_direct_gap_eV": 1.91}, "ground_state": {"method": "r²SCAN", "program": "dft", "energy_above_hull_meV_per_atom": 47, "band_gap_eV": 0.69, "magnetic_order": "antiferromagnetic"}, "notes_on_the_results": {"notes": ["The remaining notes are on the crystal's structure and ground state.", "The ground state leaves out spin–orbit coupling, which is strong on Ru, and can change or remove the moments, and with them the order and any gap."]}, "run_times": {"this_property": ["HSE06 single point with band energies (14 atoms, 36 k-points, bands at 5 k-points, spin-polarised): 58 s on 16 vCPUs (Intel Xeon)."]}}